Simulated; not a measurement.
{"formula": "LiLa2OsO6", "space_group": "P2_1/c", "property": "infrared spectrum", "method": {"name": "r²SCAN, from the harmonic vibrations at Γ and the Born charges, with those charges from Berry phases, and with the electronic permittivity in HSE06", "program": "dft", "known_error": "In our tests of r²SCAN on 200 measured infrared and Raman lines of 41 crystals, half of the frequencies were within 1.6% and nine in ten within 7%, soft ones worst, but no intensity was compared with a measurement; none of those tests was on a magnet."}, "notes": ["In our tests HSE06's electronic permittivity was 5% below the measured one in MnO, and 7 to 25% below PBEsol+U's in four oxides.", "By symmetry, the optical modes are 12Ag + 12Bg, seen in Raman spectra alone; and 17Au + 16Bu, seen in infrared spectra alone.", "Only a few kinds of bond are examined in naming a mode's motion, so it may also stretch others.", "The magnetic order has less symmetry than the atoms, and the modes are averaged over its domains, so any splitting that it causes is left out.", "The lines are at their harmonic, transverse frequencies. Stability away from Γ wasn't calculated. Intensities are areas, averaged over directions and for a mole of the formula as it's written. A relative one has the largest as 100, and is null where symmetry forbids the line. Brackets give the direction of the field that is absorbed. Only the main shares of the kinetic energy are given.", "The values leave out spin–orbit coupling.", "The remaining notes are on the crystal's structure and ground state.", "With spin–orbit coupling a gap in r²SCAN is usually too narrow, so it needn't be nearer the real one than the gap without.", "The magnetic orders were compared without spin–orbit coupling, which is strong on Os, and can change which is lowest.", "r²SCAN can choose the wrong magnetic order, or give one to a crystal that really has none."], "caution": "The crystal's structure or ground state is in some doubt; see the notes after the results.", "structure": {"cell": {"a": 5.562, "b": 5.674, "c": 9.628, "beta": 125.14}, "sites": [["Li", "2a", 0, 0, 0], ["La", "4e", 0.2396, 0.0479, 0.7489], ["Os", "2d", 0.5, 0, 0.5], ["O", "4e", 0.1745, 0.1979, 0.4578], ["O", "4e", 0.2596, 0.7179, 0.455], ["O", "4e", 0.3399, 0.0208, 0.2578]], "relaxed_in": "r²SCAN", "starting_structure": "a calculated one from the Materials Project"}, "values": {"infrared_active_lines": 33, "strongest_line_cm-1": 359, "its_intensity_km_per_mol": 1032, "total_intensity_km_per_mol": 9404, "highest_polar_longitudinal_frequency_cm-1": 684, "lines": [{"frequency_cm-1": 72, "symmetry": "Au (∥ b)", "relative_intensity": 1, "raman_active": false, "kinetic_energy": "La 72%, Os 19%"}, {"frequency_cm-1": 89, "symmetry": "Ag", "relative_intensity": null, "raman_active": true, "kinetic_energy": "La 93%"}, {"frequency_cm-1": 95, "symmetry": "Bg", "relative_intensity": null, "raman_active": true, "kinetic_energy": "La 96%"}, {"frequency_cm-1": 98, "symmetry": "Au (∥ b)", "relative_intensity": 0, "raman_active": false, "kinetic_energy": "La 66%, Os 29%"}, {"frequency_cm-1": 99, "symmetry": "Bu (⊥ b)", "relative_intensity": 0, "raman_active": false, "kinetic_energy": "Os 47%, La 44%"}, {"frequency_cm-1": 128, "symmetry": "Ag", "relative_intensity": null, "raman_active": true, "kinetic_energy": "La 75%, O 25%", "motion": "stretches La–O"}, {"frequency_cm-1": 134, "symmetry": "Ag", "relative_intensity": null, "raman_active": true, "kinetic_energy": "La 97%"}, {"frequency_cm-1": 137, "symmetry": "Au (∥ b)", "relative_intensity": 27, "raman_active": false, "kinetic_energy": "Os 51%, La 36%", "motion": "shifts OsO₆ groups"}, {"frequency_cm-1": 137, "symmetry": "Bu (⊥ b)", "relative_intensity": 41, "raman_active": false, "kinetic_energy": "La 49%, Os 38%"}, {"frequency_cm-1": 138, "symmetry": "Bu (⊥ b)", "relative_intensity": 33, "raman_active": false, "kinetic_energy": "La 43%, Os 41%, O 15%"}, {"frequency_cm-1": 142, "symmetry": "Bg", "relative_intensity": null, "raman_active": true, "kinetic_energy": "La 96%"}, {"frequency_cm-1": 150, "symmetry": "Au (∥ b)", "relative_intensity": 7, "raman_active": false, "kinetic_energy": "Os 75%, O 15%", "motion": "shifts OsO₆ groups"}, {"frequency_cm-1": 158, "symmetry": "Bu (⊥ b)", "relative_intensity": 20, "raman_active": false, "kinetic_energy": "La 57%, Os 22%, O 19%"}, {"frequency_cm-1": 159, "symmetry": "Bg", "relative_intensity": null, "raman_active": true, "kinetic_energy": "La 69%, O 31%"}, {"frequency_cm-1": 164, "symmetry": "Au (∥ b)", "relative_intensity": 10, "raman_active": false, "kinetic_energy": "La 57%, Os 25%, O 15%"}, {"frequency_cm-1": 173, "symmetry": "Bg", "relative_intensity": null, "raman_active": true, "kinetic_energy": "O 89%", "motion": "turns OsO₆ groups"}, {"frequency_cm-1": 190, "symmetry": "Ag", "relative_intensity": null, "raman_active": true, "kinetic_energy": "O 71%, La 29%", "motion": "turns OsO₆ groups"}, {"frequency_cm-1": 199, "symmetry": "Bg", "relative_intensity": null, "raman_active": true, "kinetic_energy": "O 94%", "motion": "turns OsO₆ groups"}, {"frequency_cm-1": 239, "symmetry": "Ag", "relative_intensity": null, "raman_active": true, "kinetic_energy": "O 98%", "motion": "turns OsO₆ groups"}, {"frequency_cm-1": 275, "symmetry": "Au (∥ b)", "relative_intensity": 0, "raman_active": false, "kinetic_energy": "O 87%", "motion": "bends OsO₆ groups"}, {"frequency_cm-1": 278, "symmetry": "Ag", "relative_intensity": null, "raman_active": true, "kinetic_energy": "O 98%", "motion": "turns OsO₆ groups"}, {"frequency_cm-1": 279, "symmetry": "Bu (⊥ b)", "relative_intensity": 2, "raman_active": false, "kinetic_energy": "Li 62%, O 36%"}, {"frequency_cm-1": 280, "symmetry": "Bg", "relative_intensity": null, "raman_active": true, "kinetic_energy": "O 86%", "motion": "turns OsO₆ groups"}, {"frequency_cm-1": 286, "symmetry": "Au (∥ b)", "relative_intensity": 8, "raman_active": false, "kinetic_energy": "O 51%, Li 47%"}, {"frequency_cm-1": 292, "symmetry": "Au (∥ b)", "relative_intensity": 44, "raman_active": false, "kinetic_energy": "Li 57%, O 39%"}, {"frequency_cm-1": 295, "symmetry": "Bu (⊥ b)", "relative_intensity": 32, "raman_active": false, "kinetic_energy": "O 86%", "motion": "bends OsO₆ groups"}, {"frequency_cm-1": 305, "symmetry": "Bu (⊥ b)", "relative_intensity": 51, "raman_active": false, "kinetic_energy": "O 67%, Os 20%", "motion": "bends OsO₆ groups"}, {"frequency_cm-1": 309, "symmetry": "Au (∥ b)", "relative_intensity": 3, "raman_active": false, "kinetic_energy": "O 58%, Li 35%", "motion": "bends OsO₆ groups"}, {"frequency_cm-1": 314, "symmetry": "Bu (⊥ b)", "relative_intensity": 57, "raman_active": false, "kinetic_energy": "Li 80%, O 17%"}, {"frequency_cm-1": 319, "symmetry": "Bu (⊥ b)", "relative_intensity": 42, "raman_active": false, "kinetic_energy": "O 67%, Li 31%", "motion": "bends OsO₆ groups"}, {"frequency_cm-1": 322, "symmetry": "Au (∥ b)", "relative_intensity": 62, "raman_active": false, "kinetic_energy": "O 59%, Li 30%", "motion": "bends OsO₆ groups"}, {"frequency_cm-1": 327, "symmetry": "Ag", "relative_intensity": null, "raman_active": true, "kinetic_energy": "O 99%", "motion": "bends OsO₆ groups"}, {"frequency_cm-1": 339, "symmetry": "Au (∥ b)", "relative_intensity": 15, "raman_active": false, "kinetic_energy": "O 84%", "motion": "bends OsO₆ groups"}, {"frequency_cm-1": 355, "symmetry": "Bu (⊥ b)", "relative_intensity": 74, "raman_active": false, "kinetic_energy": "O 84%", "motion": "bends OsO₆ groups"}, {"frequency_cm-1": 359, "symmetry": "Bu (⊥ b)", "relative_intensity": 100, "raman_active": false, "kinetic_energy": "O 83%", "motion": "bends OsO₆ groups"}, {"frequency_cm-1": 360, "symmetry": "Au (∥ b)", "relative_intensity": 21, "raman_active": false, "kinetic_energy": "Li 82%, O 17%"}, {"frequency_cm-1": 366, "symmetry": "Bg", "relative_intensity": null, "raman_active": true, "kinetic_energy": "O 95%", "motion": "bends OsO₆ groups"}, {"frequency_cm-1": 370, "symmetry": "Bu (⊥ b)", "relative_intensity": 13, "raman_active": false, "kinetic_energy": "Li 80%, O 17%"}, {"frequency_cm-1": 382, "symmetry": "Au (∥ b)", "relative_intensity": 32, "raman_active": false, "kinetic_energy": "O 83%", "motion": "bends OsO₆ groups"}, {"frequency_cm-1": 389, "symmetry": "Ag", "relative_intensity": null, "raman_active": true, "kinetic_energy": "O 100%", "motion": "bends OsO₆ groups"}, {"frequency_cm-1": 394, "symmetry": "Bg", "relative_intensity": null, "raman_active": true, "kinetic_energy": "O 99%", "motion": "bends OsO₆ groups"}, {"frequency_cm-1": 397, "symmetry": "Ag", "relative_intensity": null, "raman_active": true, "kinetic_energy": "O 100%", "motion": "bends OsO₆ groups"}, {"frequency_cm-1": 429, "symmetry": "Bu (⊥ b)", "relative_intensity": 4, "raman_active": false, "kinetic_energy": "O 90%", "motion": "bends OsO₆ groups"}, {"frequency_cm-1": 431, "symmetry": "Au (∥ b)", "relative_intensity": 2, "raman_active": false, "kinetic_energy": "O 89%", "motion": "bends OsO₆ groups"}, {"frequency_cm-1": 458, "symmetry": "Bg", "relative_intensity": null, "raman_active": true, "kinetic_energy": "O 100%", "motion": "bends OsO₆ groups"}, {"frequency_cm-1": 552, "symmetry": "Bu (⊥ b)", "relative_intensity": 11, "raman_active": false, "kinetic_energy": "O 87%", "motion": "stretches Os–O antisymmetrically"}, {"frequency_cm-1": 554, "symmetry": "Au (∥ b)", "relative_intensity": 66, "raman_active": false, "kinetic_energy": "O 88%", "motion": "stretches Os–O antisymmetrically"}, {"frequency_cm-1": 563, "symmetry": "Bu (⊥ b)", "relative_intensity": 71, "raman_active": false, "kinetic_energy": "O 89%", "motion": "stretches Os–O antisymmetrically"}, {"frequency_cm-1": 565, "symmetry": "Ag", "relative_intensity": null, "raman_active": true, "kinetic_energy": "O 100%", "motion": "stretches Os–O antisymmetrically"}, {"frequency_cm-1": 569, "symmetry": "Au (∥ b)", "relative_intensity": 0, "raman_active": false, "kinetic_energy": "O 86%", "motion": "stretches Os–O antisymmetrically"}, {"frequency_cm-1": 571, "symmetry": "Bu (⊥ b)", "relative_intensity": 58, "raman_active": false, "kinetic_energy": "O 88%", "motion": "stretches Os–O antisymmetrically"}, {"frequency_cm-1": 574, "symmetry": "Ag", "relative_intensity": null, "raman_active": true, "kinetic_energy": "O 100%", "motion": "stretches Os–O antisymmetrically"}, {"frequency_cm-1": 577, "symmetry": "Bg", "relative_intensity": null, "raman_active": true, "kinetic_energy": "O 100%", "motion": "stretches Os–O antisymmetrically"}, {"frequency_cm-1": 613, "symmetry": "Au (∥ b)", "relative_intensity": 3, "raman_active": false, "kinetic_energy": "O 85%", "motion": "stretches Os–O antisymmetrically"}, {"frequency_cm-1": 638, "symmetry": "Bg", "relative_intensity": null, "raman_active": true, "kinetic_energy": "O 99%", "motion": "stretches Os–O antisymmetrically"}, {"frequency_cm-1": 695, "symmetry": "Bg", "relative_intensity": null, "raman_active": true, "kinetic_energy": "O 100%", "motion": "stretches Os–O symmetrically"}, {"frequency_cm-1": 709, "symmetry": "Ag", "relative_intensity": null, "raman_active": true, "kinetic_energy": "O 100%", "motion": "stretches Os–O symmetrically"}]}, "ground_state": {"method": "r²SCAN", "program": "dft", "energy_above_hull_meV_per_atom": 0, "magnetic_order": "antiferromagnetic"}, "notes_on_the_results": {"notes": ["The Born charges, as means over directions and each element's atoms, are 1.44 for Li, 4.30 for La, 4.90 for Os and −2.49 for O. A line's dipole needn't follow from the mean Born charges, since their principal values run from −3.66 to −1.68 for O.", "The remaining notes are on the crystal's structure and ground state.", "The ground state's band edges weren't searched for again with spin–orbit coupling, so its gap with that may be too wide.", "Without a U, the gap in r²SCAN of a compound with moments on an open d shell can be several times too narrow."]}, "run_times": {"this_property": ["r²SCAN finite-difference Γ-point phonons with their ground state (40 atoms, 48 k-points, spin-polarised): 37 min on 16 vCPUs (AMD EPYC).", "r²SCAN single point with Berry-phase polarisation, 61 runs (40 atoms, 5×5×5 k-mesh, spin-polarised): 41 s to 3.1 min each on 16 vCPUs (AMD EPYC), summing to 2.3 h.", "HSE06 single point (40 atoms, 16 k-points, spin-polarised): 99 s on 16 vCPUs (AMD EPYC).", "HSE06 DFPT permittivity and Born charges with their ground state (40 atoms, 16 k-points, further k-points of its own for the field's response, spin-polarised): 17 min on 32 vCPUs (AMD EPYC).", "Together these used 56 vCPU-hours."]}}